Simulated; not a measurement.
{"formula": "YC", "space_group": "C2/m", "property": "magnetic ground state among collinear orders", "method": {"name": "r²SCAN+rVV10", "program": "dft", "known_error": "On metals with no moment on V to Ni or in an f shell in our tests, it told rightly whether a magnet has a net moment or is an antiferromagnet in 4 of 7, gave moments to 7 of 18 that have no magnetic order, and made weak magnets' moments several times too large. Its competing phases and elements may have used one too. Put on one zero, their energies agreed within 0.13 meV per atom in nine of ten, but about one magnetic run in fifty ended in another state."}, "notes": ["The moments are spins alone, and a site's is that within a sphere whose radius is about 0.4 of its atom's shortest bond.", "A label such as Y1 counts that element's sites, in the structure's order.", "The polarisation is averaged over about 0.1 eV."], "caution": "Some of these results are doubtful; see the notes after them.", "structure": {"cell": {"a": 12.123, "b": 3.529, "c": 8.871, "beta": 131.07}, "sites": [["Y", "4i", 0.0633, 0, 0.367], ["Y", "4i", 0.2999, 0, 0.8879], ["C", "4i", 0.3798, 0, 0.2062], ["C", "4i", 0.4241, 0, 0.4012]], "relaxed_in": "r²SCAN+rVV10", "starting_structure": "a calculated one from the Open Quantum Materials Database"}, "values": {"magnetic_order": "ferromagnetic", "kind_of_order_is_decided_in_this_method": false, "net_moment_μB_per_formula_unit": 0.21, "magnetisation_T": 0.069, "site_moments_μB": {"Y1": 0.06}, "spin_polarisation_at_fermi_level_percent": 8, "list_of_orders": [{"order": "parallel spins", "energy_meV_per_magnetic_atom": 0}, {"order": "no moments", "energy_meV_per_magnetic_atom": 18.2}]}, "ground_state": {"method": "r²SCAN+rVV10", "program": "dft", "energy_above_hull_meV_per_atom": 107}, "notes_on_the_results": {"notes": ["By their coarse meshes of k-points, the list's energies can be several meV off.", "The magnetic order is undecided, since no order with opposed spins was tried. The values are for parallel spins. DFT often gives a metal weak moments that the real one lacks, so this one's may not be real.", "This is the lowest state found from two collinear starts. The list's distances and energies, per magnetic atom, are from rougher runs with fewer k-points, on the structure relaxed from parallel spins. With the two compared states relaxed and with the full k-points, the best other state lies 14.4 meV per magnetic atom higher. Most of the moment lies outside the spheres of the atoms that count as magnetic, so these energies aren't couplings between those atoms' spins. The atoms that count as magnetic here are half of the Y."]}}